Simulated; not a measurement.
{"formula": "ZnSe", "space_group": "F-43m", "property": "the gap and the moments in a hybrid functional", "method": {"name": "a hybrid functional, starting from the crystal as relaxed in r²SCAN", "program": "dft", "settings": {"hybrid": "r2SCANh"}, "run_in": "r²SCANh", "as_run": ["The DFT code calculated the crystal as relaxed in r²SCAN, with no atom moved, in r²SCANh, which has 10% exact exchange at every range, with the rest of exchange and correlation from r²SCAN."], "in_general": "Bands and any moments are made self-consistent in the hybrid from the ground state's magnetic order, with atoms held and without spin–orbit coupling. The less a crystal screens, the more exact exchange it needs. In our tests against 125 nonmagnetic solids' measured gaps, HSE06 was mostly nearer where PBE0 gave under 5 eV, which averaged 0.5 too wide. PBE0 was nearer above. Beyond 6.5 eV both fell short. The DFT code gives the levels and the moments, and our own scripts find the band edges among them."}, "notes": ["The DFT code calculated the crystal as relaxed in r²SCAN, with no atom moved, in r²SCANh, which has 10% exact exchange at every range, with the rest of exchange and correlation from r²SCAN."], "values": {"band_gap_by_r²SCANh_in_eV": 2.47}, "structure": {"cell": {"a": 5.666}, "sites": [["Zn", "4a", 0, 0, 0], ["Se", "4c", 0.25, 0.25, 0.25]], "relaxed_in": "r²SCAN", "starting_structure": "a measured one from the Crystallography Open Database"}, "notes_on_the_results": {"notes": ["Band gap (r²SCANh): 2.47 eV, direct, at Γ. r²SCAN's own gap is 1.86 eV, and direct."]}, "run_times": {"this_calculation": ["r²SCANh single point (2 atoms, 6×6×6 k-mesh): 10 s on 16 vCPUs (Intel Xeon)."]}}